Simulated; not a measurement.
{"formula": "Sr2MgWO6", "space_group": "I4/m", "property": "point defect", "of": {"defect": "Mn on Mg's site"}, "method": {"name": "HSE06 supercell at one k-point, with the atoms held where r²SCAN left them after a search in PBEsol, and corrected for its size", "program": "VASP 6.6.1, with our DFT code for the band gap and the permittivities, and pydefect 0.10.1 for the correction", "known_error": "Twelve levels of V to Ni in five semiconductors, none an oxide or halide, lay 0.2 eV too near the valence band on average and up to 0.75."}, "notes": ["Charges from +5 to −1 were calculated, in a supercell of 60 atoms whose images lie 9.7 Å apart. There, at one mean-value k-point, away from Γ, VASP relaxed 34 defect structures with PBEsol, and then, with r²SCAN, the best at each charge that the defect held. A relaxation stops, often at its first step in the second functional, once it is predicted to gain under 4 meV more in the first or 8 meV in the second, and that gain is counted. One that runs out of steps may have up to 50 meV left. The size correction (after Kumagai and Oba) uses a static permittivity of 19 to 22 by axis.", "The remaining notes are on the crystal's structure and ground state.", "In a wide-gap oxide of Ti, V, Nb, Ta, Mo or W, the gap in r²SCAN is typically 0 to 15% below the measured edge of absorption, by our tests."], "caution": "Some of these results are doubtful; see the notes after them.", "values": {"stable_charges": null, "transition_levels": null}, "structure": {"cell": {"a": 5.57, "c": 7.971}, "sites": [["Sr", "4d", 0, 0.5, 0.25], ["Mg", "2a", 0, 0, 0], ["W", "2b", 0, 0, 0.5], ["O", "4e", 0, 0, 0.259], ["O", "8h", 0.2238, 0.2946, 0]], "relaxed_in": "r²SCAN", "starting_structure": "a calculated one from the Materials Project"}, "ground_state": {"method": "r²SCAN", "program": "our DFT code", "energy_above_hull_meV_per_atom": 0, "magnetic_order": "none"}, "notes_on_the_results": {"notes": ["VASP then ran HSE06 on six of the defect's structures and on the perfect cell, with the atoms held. Those are the states that were stable in r²SCAN or might become so, with any other spin that lay lowest in PBEsol but that neither of the two could hold, and the hybrid hasn't tested any other charge. The valence-band top is the perfect cell's highest level, moved by r²SCAN's step from its k-point to the true top, and the gap of 4.5 eV is HSE06's by our DFT code. These values leave out spin–orbit coupling, which narrows the ground state's gap by 0.02 eV.", "Its levels in HSE06 aren't settled, since not every run finished soundly.", "Counting from the valence-band top, the study from r²SCAN's energies, in the same gap, has (+5/+3) at 0.33 eV; (+3/+2) at 0.57 eV; (+2/+1) at 2.70 eV; (+1/0) at 2.98 eV. Not all of that study's levels are settled.", "These further numbers aren't settled. By HSE06's own states, at +5, +3, +2, +1 and 0, (+3/+2) lies 0.01 eV above the valence-band top, (+2/+1) lies 2.05 eV above the valence-band top and (+1/0) lies 1.82 eV below the conduction-band bottom."]}, "run_times": {"this_property": ["Our DFT code, HSE06 single point with band energies (10 atoms, 4×4×4 k-mesh, bands at 5 k-points): 20 s on 16 vCPUs (AMD EPYC).", "Our DFT code, r²SCAN single point with band energies (10 atoms, 6×6×6 k-mesh, bands at 4 k-points): 6 s on 4 vCPUs (AMD EPYC).", "Our DFT code, r²SCAN DFPT Γ-point phonons, permittivity and Born charges with their ground state (10 atoms, 4×4×4 k-mesh, further k-points of its own for the field's response): 9 s on 16 vCPUs (AMD EPYC).", "pydefect, finite-size charge corrections, 50 runs: 2 to 4 s each on 4 vCPUs, summing to 2.2 min.", "Its runs, timed or not, include those on the perfect crystal, and the semilocal search for the defect's structures."]}}